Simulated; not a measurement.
{"material": "amorphous Ge₃₈As₂₉Se₃₃", "nominal_atomic_percent": {"As": 29.0, "Ge": 38.0, "Se": 33.0}, "how_its_cells_were_made": "A learned potential (a NEP) cooled 6 melts of about 100 atoms (starting temperature 1200 K) at 0.7 K/ps, under 0.3 GPa, and another, PET-MAD, annealed them. VASP, in r²SCAN+rVV10 without spin, then relaxed each glass's atoms and volume at 0 K. The melts were cooled under a load, which was chosen to bring six trial glasses near their measured densities. So fast a quench leaves more disorder than a real glass has, and the composition may really crystallise or unmix.", "cells": 6, "density": {"method": "The volume that VASP's r²SCAN+rVV10 gave after the learned potential's quench.", "known_error": "It was about 4% under the measured density in 32 chalcogenide glasses and films.", "g_per_cm3": 4.75}, "thermal_conductivity": {"method": "Calculated by the harmonic theory of Allen and Feldman, in r²SCAN+rVV10 without spin, by our plane-wave PAW DFT code. That relaxed each cell's atoms again at its volume, to 0.003 eV/Å, and found its force constants by perturbation theory, at 300 eV and Γ. They were interpolated to 4×4×4 wavevectors, with the long-ranged forces of the Born charges. Those forces are left out in cell 5, where the filled and empty levels at that k-point, which may be a defect's, lie within 0.5 eV, and the levels there are smeared by 0.05 eV. A mode's diffusivity sums its couplings to the others by the heat flux, and we gave that sum's delta function a Gaussian's standard deviation of 0.43 to 0.49 meV, which is four spacings of the lower half of the modes. The modes have Bose–Einstein statistics, and the structure is frozen at every temperature. Anharmonicity, the long free paths of sound waves, any electrons' heat and a film's interfaces are left out.", "known_error": "It usually reads low, and it failed its check on changes. For about 35 chalcogenide glasses and films at room temperature, it gave a median of about 0.75 of the measured value, and 0.6 to 1.15 for eight in ten. Most bulk selenides read about 0.7, as did Ge₂Sb₂Te₅, the best-measured film, while one laboratory's films and two Te-rich glasses mostly read high. It followed the changes among bulk Ge–Ga–Se glasses, but among like tellurides it did worse than assuming none. Other temperatures are unchecked, and many such glasses soften or crystallise below 600 K.", "numerical_tests": "In tests on about ten chalcogenide cells, another k-point moved the value at 300 K by up to 4%, and the recommended 500 eV by about 1% at most. Leaving out the Born charges' forces lowered it by 2 to 6%. VASP's force constants, with our own sum, gave 7% more in one cell. Twice the atoms moved GeSe₂'s by −1 ± 3%.", "at_300_k_w_per_m_k": 0.198, "its_standard_error_over_the_cells": 0.005, "by_cell_at_300_k_w_per_m_k": {"1": 0.199, "2": 0.185, "3": 0.188, "4": 0.194, "5": 0.211, "6": 0.209}, "thermal_diffusivity_at_300_k_mm2_per_s": 0.133, "by_temperature_w_per_m_k": {"100 K": 0.174, "150 K": 0.187, "200 K": 0.193, "250 K": 0.196, "300 K": 0.198, "400 K": 0.199, "500 K": 0.2, "600 K": 0.201}}, "minimum_thermal_conductivity": {"method": "Cahill and Pohl's formula, for comparison, with the speeds of sound from Voigt's averages of VASP's r²SCAN+rVV10 elastic constants. For those a learned potential proposed how the ions follow a strain.", "known_error": "It reads high. For about 35 chalcogenides, the value at 300 K was a median 1.3 times the measured one, and 1.1 to 2.1 for eight in ten. Such cells' Young's moduli average about 14% under the measured ones, so the speeds are probably a little low.", "longitudinal_and_transverse_speeds_km_per_s": [2.99, 1.67], "at_300_k_w_per_m_k": 0.39, "at_high_temperature_w_per_m_k": 0.4}, "thermodynamics": {"method": "Our harmonic sums over the same r²SCAN+rVV10 modes of our DFT code, at constant volume.", "known_error": "They weren't checked against measurements. They leave out anharmonicity, expansion, the glass transition and the configurational entropy.", "heat_capacity_j_per_g_k": {"100 K": 0.221, "150 K": 0.27, "200 K": 0.293, "250 K": 0.306, "300 K": 0.313, "400 K": 0.32, "500 K": 0.324, "600 K": 0.326}, "vibrational_entropy_at_300_k_j_per_k_and_mole_of_atoms": 38.2, "zero_point_energy_mev_per_atom": 28.4}, "vibrations": {"method": "Our sums over the same harmonic r²SCAN+rVV10 modes and Allen–Feldman diffusivities of our DFT code, with the cells pooled. A participation ratio is 1 where all atoms share a mode's energy equally.", "known_error": "They weren't checked against measurements. In four cells of various glasses, VASP's wavenumbers agreed within about 5 cm⁻¹ (root mean square). So small a cell describes the lowest band poorly, and overstates a localised mode's participation ratio.", "columns": ["per cent of the modes", "their mean diffusivity in mm²/s", "per cent of the conductivity at 300 K", "their mean participation ratio at Γ", "per cent of the infrared intensity at Γ, by the Born charges of cells 1, 2, 3, 4 and 6"], "by_wavenumber_per_cm": {"0 to 20": [0.8, 0.947, 6.1, 0.26, 0.2], "20 to 40": [5.4, 0.39, 16.7, 0.44, 1.2], "40 to 60": [8.9, 0.283, 19.9, 0.45, 2.7], "60 to 80": [10.5, 0.219, 18.2, 0.48, 3.6], "80 to 100": [10.6, 0.172, 14.3, 0.52, 4.5], "100 to 120": [8.5, 0.137, 9.0, 0.47, 4.3], "120 to 140": [5.1, 0.087, 3.4, 0.35, 4.0], "140 to 160": [3.5, 0.052, 1.4, 0.2, 5.7], "160 to 180": [5.2, 0.051, 2.0, 0.23, 7.6], "180 to 200": [6.1, 0.046, 2.1, 0.23, 9.8], "200 to 220": [6.1, 0.03, 1.4, 0.17, 9.0], "220 to 240": [7.8, 0.027, 1.5, 0.17, 12.5], "240 to 260": [8.9, 0.033, 2.1, 0.22, 14.9], "260 to 280": [7.8, 0.028, 1.5, 0.18, 11.3], "280 to 300": [4.1, 0.015, 0.4, 0.09, 6.3], "300 to 320": [0.7, 0.005, 0.0, 0.04, 2.3]}}, "dielectric_response": {"method": "Perturbation theory in r²SCAN+rVV10 by our DFT code, on one shifted k-point, with the ions' part from the harmonic modes at Γ. One soft mode can dominate that part in a cell, so these are medians over cells 1, 2, 3, 4 and 6.", "known_error": "These weren't checked against measurements, and defect levels in a quenched cell's gap can inflate them. In 99 chalcogenide cells the electronic constant was a median 6% above that of a method in VASP, and the static one 9%. In cells 1, 2, 3, 4 and 6, the program warned that the k-points may be too few for this response.", "electronic_dielectric_constant": 13.1, "static_dielectric_constant": 18.3, "mean_born_charges_e": {"As": -0.32, "Ge": 1.79, "Se": -1.82}}, "run_times": ["r²SCAN+rVV10 relaxation, perturbation theory with a field and Allen–Feldman sums in our DFT code, 5 runs (97 to 103 atoms): 669 to 1,091 s each on 16 vCPUs (AMD EPYC).", "r²SCAN+rVV10 relaxation, perturbation theory and Allen–Feldman sums in our DFT code (97 atoms): 828 s on 16 vCPUs (AMD EPYC)."]}